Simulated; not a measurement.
{"formula": "Y3Sc2", "space_group": "R-3m", "property": "relaxed structure and formation energy", "method": {"name": "r²SCAN", "program": "dft", "known_error": "On alloys and other crystals with few anions or none in our tests, it missed measured formation enthalpies by 0.05 eV per atom and volumes by 1.5% on average. Its competing phases and elements may have used any of our builds. Put on one zero, their energies agreed within 0.13 meV per atom in nine of ten, but about one magnetic run in fifty ended in another state."}, "notes": ["A learned potential took the relaxation's first steps, and DFT finished it. No distortion of lower symmetry was looked for, except any that an order of spins or orbitals brings, so the crystal may be unstable against one.", "The hull is built from a list of measured and predicted phases of these elements, in the same method. Most of those were relaxed by a learned potential and then loosely by DFT, which in a few left the potential's cell as it was.", "In our tests the cohesive energies of 22 transition metals missed by 0.4 eV per atom on average, and a compound carries its elements' errors in proportion.", "The states at the Fermi level are averaged over about 0.1 eV.", "A label such as Y1 counts that element's sites, in the structure's order.", "The formation energy is relative to hcp Y (ferromagnetic in r²SCAN, unlike the real metal; the moments lower that metal by about 40 meV per Y atom) and hcp Sc (ferromagnetic in r²SCAN, unlike the real metal; the moments lower that metal by about 40 meV per Sc atom).", "A non-collinear magnetic order, of which none was calculated, may be lower.", "r²SCAN can give a metal moments that are too large, or that the real one lacks, and can choose the wrong order."], "structure": {"cell": {"a": 3.502, "c": 42.703}, "sites": [["Y", "3a", 0, 0, 0], ["Y", "6c", 0, 0, 0.2021], ["Sc", "6c", 0, 0, 0.3991]], "relaxed_in": "r²SCAN", "before_relaxation": {"source": "a calculated one from the Alexandria database", "space_group": "R-3m", "cell": {"a": 3.466, "c": 41.829}, "sites": [["Y", "3a", 0, 0, 0], ["Y", "6c", 0, 0, 0.2025], ["Sc", "6c", 0, 0, 0.399]]}}, "values": {"formation_energy_eV_per_atom": 0.088, "energy_above_hull_meV_per_atom": 88, "cohesive_energy_eV_per_atom": 3.99, "band_gap_eV": 0.0, "states_at_fermi_level_per_eV_per_atom": 1.12, "unenhanced_sommerfeld_coefficient_mJ_per_K2_per_mol_of_atoms": 2.65, "density_g_per_cm3": 3.92, "volume_Å3_per_atom": 30.23, "magnetic_order": "antiferromagnetic", "kind_of_order_is_decided_in_this_method": true, "net_moment_μB_per_formula_unit": 0.0, "dimensions_of_bonding": 3, "is_polar": false, "nearest_neighbours_Å": {"Y–Sc": 3.45}, "neighbours": {"Y1": "6 Sc at 3.46 Å and 6 Y at 3.50 Å [cuboctahedron]", "Y2": "3 Sc at 3.45 Å and 9 Y (6 at 3.50 and 3 at 3.64 Å) [cuboctahedron]", "Sc": "6 Y (3 at 3.45 and 3 at 3.46 Å) and 6 Sc at 3.50 Å [cuboctahedron]"}, "lowest_mixture_of_other_formulas": [{"formula": "Y", "share_of_atoms": 0.6}, {"formula": "Sc", "share_of_atoms": 0.4}], "energy_above_that_mixture_meV_per_atom": 88}, "notes_on_the_results": {"notes": ["Another structure of this formula, one from Alexandria in space group C2/c, lies 49 meV per atom below the crystal. That structure has a formation energy of 0.040 eV per atom and 30.0 Å³ per atom, and is listed with 10 atoms in its primitive cell. On its own mesh of k-points, that structure's gap is zero in r²SCAN."]}, "run_times": {"relaxation_and_ground_state": ["The learned potential PET-MAD, first guess at the structure, which DFT may not use (5 atoms): 11 s on 4 vCPUs (AMD EPYC).", "r²SCAN single point, 11 runs: from 4 s (5 atoms, 361 k-points, light settings) to 34 s (5 atoms, 675 k-points, spin-polarised) on 4 vCPUs (AMD EPYC), summing to 3.2 min.", "r²SCAN single point, 8 runs (spin-polarised): from 20 s (5 atoms, 1,600 k-points, light settings) to 6.0 min (20 atoms, 400 k-points, light settings) on 16 vCPUs, summing to 11 min.", "r²SCAN relaxation, 2 runs (spin-polarised): 17 s (5 atoms, 242 k-points, 4 steps) and 19 s (10 atoms, 121 k-points, 5 steps) on 16 vCPUs.", "r²SCAN single point with band energies (10 atoms, 400 k-points, bands at 86 k-points, spin-polarised): 22 s on 16 vCPUs (AMD EPYC).", "Together these used 3.5 vCPU-hours."]}}